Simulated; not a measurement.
{"formula": "ScCu2Zn2", "space_group": "I4/mmm", "property": "Bader charges", "method": {"name": "r²SCAN, with Bader's analysis of the density", "program": "our DFT code", "known_error": "In our tests on over 100 crystals, our DFT code's and VASP's mean charges of an element differed by 0.01 e in the median, and by about 0.3 e at most, in perchlorates, where our DFT code's match a calculation with all the electrons."}, "notes": ["A Bader charge is not an oxidation state: in a salt it's usually smaller, and in an alloy it also counts how the atoms share the space.", "Our own script averages the atoms' charges, and gives any maximum of the density on a bond between two like atoms of a non-metal or metalloid to those atoms.", "Electrons between the atoms, as in an electride, count as an atom's unless the density has a maximum there."], "structure": {"cell": {"a": 3.664, "c": 11.374}, "sites": [["Sc", "2a", 0, 0, 0], ["Cu", "4e", 0, 0, 0.3973], ["Zn", "4d", 0, 0.5, 0.25]], "relaxed_in": "r²SCAN", "starting_structure": "a calculated one from the Alexandria database"}, "values": {"mean_charges_e": {"Sc": 1.62, "Cu": -0.78, "Zn": -0.03}, "mean_basin_volumes_Å3": {"Sc": 11.9, "Cu": 17.4, "Zn": 14.8}}, "ground_state": {"method": "r²SCAN", "program": "our DFT code", "energy_above_hull_meV_per_atom": 101, "magnetic_order": "none"}, "run_times": {"this_property": ["Our DFT code, r²SCAN single point with Bader charges (5 atoms, 1,125 k-points): 16 s on 4 vCPUs (Intel Xeon)."]}}